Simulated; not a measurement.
{"formula": "C6H16N2O6P2Pb", "space_group": "C2/c", "property": "band gap under pressure", "method": {"name": "r²SCAN+rVV10, from cells of slightly less and more volume with the shape and atoms relaxed, at 0 K", "program": "dft", "known_error": "In our tests of r²SCAN on nine mostly stiff crystals without moments, the gap's dE/d ln V was on average 1.0 eV from the measured one and its dE/dP 7 meV per GPa, though a soft crystal's error per GPa can be many times that."}, "notes": ["Its molecules, chains or layers are only weakly bound to one another, so the modulus, and any slope per GPa, is rough.", "The slopes leave out spin–orbit coupling, which can change them.", "The remaining notes are on the crystal's structure and ground state.", "The gap in r²SCAN+rVV10 is typically 20 to 30% too narrow, by our tests.", "With spin–orbit coupling a gap in r²SCAN+rVV10 is usually too narrow, so it needn't be nearer the real one than the gap without."], "caution": "Some of these results are doubtful; see the notes after them.", "values": {"gap_slope_with_pressure_meV_per_GPa": 23.1, "gap_slope_with_log_volume_eV": -0.52, "least_direct_gap_slope_with_log_volume_eV": -0.48, "hydrostatic_bulk_modulus_GPa": 22.5}, "structure": {"cell": {"a": 17.148, "b": 8.774, "c": 8.237, "beta": 105.54}, "sites": [["N", "8f", 0.0888, 0.2428, 0.3476], ["H", "8f", 0.0505, 0.1191, 0.1228], ["H", "8f", 0.0479, 0.2036, 0.5646], ["H", "8f", 0.0722, 0.0056, 0.3055], ["H", "8f", 0.1386, 0.3091, 0.5992], ["H", "8f", 0.1398, 0.1085, 0.5649], ["H", "8f", 0.1934, 0.1523, 0.945], ["H", "8f", 0.204, 0.1628, 0.3305], ["H", "8f", 0.1998, 0.3559, 0.3927], ["Pb", "4e", 0, 0.4834, 0.25], ["C", "8f", 0.0443, 0.113, 0.2509], ["C", "8f", 0.1048, 0.2138, 0.5299], ["C", "8f", 0.1671, 0.2672, 0.3078], ["P", "8f", 0.1585, 0.3372, 0.0955], ["O", "8f", 0.0822, 0.4339, 0.0505], ["O", "8f", 0.1425, 0.1985, 0.9694], ["O", "8f", 0.236, 0.4183, 0.0962]], "relaxed_in": "r²SCAN+rVV10", "starting_structure": "a measured one from the Crystallography Open Database"}, "ground_state": {"method": "r²SCAN+rVV10", "program": "dft", "energy_above_hull_meV_per_atom": 126, "band_gap_eV": 4.29, "band_gap_with_spin_orbit_eV": 3.78, "magnetic_order": "none"}, "notes_on_the_results": {"notes": ["With 2% less and more volume (steps of 0.02 in ln V), and the shape and atoms relaxed, the pressure changes by +0.49 and −0.41 GPa, which is a bulk modulus of 22.5 GPa. Each 1% of volume changes a by 0.13%, b by 0.52% and c by 0.26%, and the angles too.", "The r²SCAN+rVV10 gap changes by +12 meV when squeezed and by −9 meV when stretched, so dE/d ln V is −0.52 eV and dE/dP is 23.1 meV per GPa.", "The least direct gap changes by +11 meV when squeezed and by −8 meV when stretched, so its dE/d ln V is −0.48 eV and its dE/dP is 21.4 meV per GPa.", "A slope of under 1 eV in the volume is within the method's error, so even its sign is unsure."]}, "run_times": {"this_property": ["r²SCAN+rVV10 relaxation in a fixed cell, 9 runs (66 atoms, 72 k-points): from 21 s (1 step) to 86 s (9 steps) on 16 vCPUs (AMD EPYC), summing to 7.0 min.", "r²SCAN+rVV10 single point with band energies, 3 runs (66 atoms, 24 k-points, bands at 33 k-points): 17 to 20 s each on 16 vCPUs (AMD EPYC), summing to 57 s.", "Together these used 2.1 vCPU-hours."]}}